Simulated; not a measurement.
{"formula": "FeTiO3", "space_group": "R-3", "property": "the elastic constants, and the bulk, shear and Young's moduli", "method": {"name": "small strains, starting from the crystal as relaxed in r²SCAN+D3", "program": "our DFT code", "run_in": "r²SCAN+D3", "as_run": ["Our DFT code strained the relaxed crystal, in r²SCAN+D3."], "in_general": "The cell is strained slightly along each independent direction, its atoms are relaxed, and the elastic constants are read from the stresses, in the ground state's own method and magnetic order. The moduli are Hill's means for a dense polycrystal at 0 K. They say how a perfect crystal gives at first, and nothing of when it yields or breaks. Our DFT code, VASP or ABINIT gives the forces and stresses, and our own scripts fit the constants to them. Outside our DFT code they also relax the atoms, and they correct VASP's stress for its cutoff.", "caveats": ["The ground state's runs didn't search the filling of the open d or f shell, so a state of lower energy, perhaps with a gap, may have been missed."]}, "notes": ["Our DFT code strained the relaxed crystal, in r²SCAN+D3."], "structure": {"cell": {"a": 5.072, "c": 13.704}, "sites": [["Fe", "6c", 0, 0, 0.149], ["Ti", "6c", 0, 0, 0.3501], ["O", "18f", 0.0136, 0.3626, 0.9197]], "relaxed_in": "r²SCAN+D3", "starting_structure": "a measured one from the Crystallography Open Database"}, "values": {"bulk_modulus_in_GPa": 206, "shear_modulus_in_GPa": 74, "Young's_modulus_in_GPa": 199}, "notes_on_the_results": {"notes": ["Elastic constants in GPa (atoms relaxed under strains of about 2%, x along a and y in the plane of a and b): C₁₁ = 347, C₁₂ = 166, C₁₃ = 146, C₃₃ = 267, C₄₄ = 60.2, C₁₄ = 3.7, C₁₅ = 3.7.", "A polycrystal, by Hill's mean: bulk modulus 206 GPa, shear modulus 74.1 GPa, Young's modulus 199 GPa, Poisson's ratio 0.34."]}, "run_times": {"this_calculation": ["Our DFT code, r²SCAN+D3 relaxation in a fixed cell for the elastic constants, 5 runs (10 atoms, 14×14×14 k-mesh, spin-polarised): from 92 s (3 steps) to 13 min (7 steps) on 16 vCPUs (AMD EPYC), summing to 48 min."]}}